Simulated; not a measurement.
{"formula": "Pb4Sb6S13", "space_group": "C2/m", "property": "Bader charges", "method": {"name": "r²SCAN+rVV10, with Bader's analysis of the density", "program": "our DFT code", "known_error": "In our tests on over 100 crystals, our DFT code's and VASP's mean charges of an element differed by 0.01 e in the median, and by about 0.3 e at most, in perchlorates, where our DFT code's match a calculation with all the electrons."}, "notes": ["Sites are numbered by element in the order of the structure's list, and are given only where an element's atoms differ by 0.05 e or more.", "A Bader charge is not an oxidation state: in a salt it's usually smaller, and in an alloy it also counts how the atoms share the space.", "Our own script averages the atoms' charges, and gives any maximum of the density on a bond between two like atoms of a non-metal or metalloid to those atoms.", "The values leave out spin–orbit coupling.", "The remaining notes are on the crystal's structure and ground state.", "Without spin–orbit coupling, a narrow gap in r²SCAN+rVV10 of a compound of Sb, Te, Hg or Tl can be too wide as well as too narrow."], "structure": {"cell": {"a": 33.232, "b": 3.926, "c": 23.794, "beta": 132.92}, "sites": [["Pb", "4i", 0.0199, 0, 0.2511], ["Pb", "4i", 0.1337, 0, 0.9894], ["Pb", "4i", 0.1659, 0, 0.4869], ["Pb", "4i", 0.1947, 0, 0.7016], ["Sb", "4i", 0.195, 0, 0.8857], ["Sb", "4i", 0.3357, 0, 0.6743], ["Sb", "4i", 0.3551, 0, 0.851], ["Sb", "4i", 0.4211, 0, 0.3118], ["Sb", "4i", 0.4396, 0, 0.5032], ["Sb", "4i", 0.4922, 0, 0.9093], ["S", "4i", 0.0516, 0, 0.4164], ["S", "4i", 0.0619, 0, 0.013], ["S", "4i", 0.0749, 0, 0.2014], ["S", "4i", 0.0792, 0, 0.6057], ["S", "4i", 0.0914, 0, 0.7786], ["S", "4i", 0.2035, 0, 0.2415], ["S", "4i", 0.2235, 0, 0.4196], ["S", "4i", 0.3065, 0, 0.8934], ["S", "4i", 0.3133, 0, 0.0527], ["S", "4i", 0.3208, 0, 0.2234], ["S", "4i", 0.34, 0, 0.4209], ["S", "4i", 0.3894, 0, 0.6371], ["S", "4i", 0.4563, 0, 0.1303]], "relaxed_in": "r²SCAN+rVV10", "starting_structure": "a calculated one from the Open Quantum Materials Database"}, "values": {"mean_charges_e": {"Pb": 1.1, "Sb": 1.25, "S": -0.91}, "charges_of_unlike_sites_e": {"Sb1": 1.29, "Sb2": 1.24, "Sb3": 1.21, "Sb4": 1.25, "Sb5": 1.23, "Sb6": 1.25, "S1": -0.9, "S2": -0.93, "S3": -0.94, "S4": -0.96, "S5": -0.86, "S6": -0.88, "S7": -0.89, "S8": -0.89, "S9": -0.9, "S10": -0.9, "S11": -0.94, "S12": -0.94, "S13": -0.93}, "mean_basin_volumes_Å3": {"Pb": 23.8, "Sb": 21.8, "S": 26.3}}, "ground_state": {"method": "r²SCAN+rVV10", "program": "our DFT code", "energy_above_hull_meV_per_atom": 7, "magnetic_order": "none"}, "run_times": {"this_property": ["Our DFT code, r²SCAN+rVV10 single point with Bader charges (46 atoms, 40 k-points): 57 s on 16 vCPUs (AMD EPYC)."]}}